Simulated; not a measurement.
{"formula": "YMnFeGe2", "space_group": "I-4m2", "property": "relaxed structure and formation energy", "method": {"name": "r²SCAN", "program": "dft", "known_error": "On magnetic metals in our tests, it missed measured formation enthalpies by 0.08 eV per atom and volumes by 2% on average. Its competing phases and elements may have used any of our builds. Put on one zero, their energies agreed within 0.13 meV per atom in nine of ten, but about one magnetic run in fifty ended in another state."}, "notes": ["A learned potential took the relaxation's first steps, and DFT finished it. No distortion of lower symmetry was looked for, except any that an order of spins or orbitals brings, so the crystal may be unstable against one.", "The hull is built from a list of measured and predicted phases of these elements, in the same method. Most of those were relaxed by a learned potential and then loosely by DFT, which in a few left the potential's cell as it was.", "In our tests the cohesive energies of 22 transition metals missed by 0.4 eV per atom on average, and a compound carries its elements' errors in proportion.", "The states at the Fermi level are averaged over about 0.1 eV.", "Our list of phases has no other structure of this formula, so none was compared.", "r²SCAN puts the magnetic metals Cr, Fe and Co too low in energy beside many of their compounds, so one that has been made can seem unstable, most of all where that element is among its competing phases. In our tests, the formation energies of CoSb, Co₂P, Zr₂Co, HfCo₂, FeGe, FeSi and Cr₃Si lay about 0.1 to 0.2 eV per atom above measured ones, but those of Pt's alloys with Cr or Fe (CrPt₃, FePt, FePt₃ and Fe₃Pt) lay about as far below.", "r²SCAN can give a metal moments that are too large, or that the real one lacks, and can choose the wrong order."], "caution": "Some of these results are doubtful; see the notes after them.", "structure": {"cell": {"a": 3.988, "c": 10.814}, "sites": [["Y", "2a", 0, 0, 0], ["Mn", "2c", 0, 0.5, 0.25], ["Fe", "2d", 0, 0.5, 0.75], ["Ge", "4e", 0, 0, 0.3839]], "relaxed_in": "r²SCAN", "before_relaxation": {"source": "a calculated one from the Alexandria database", "space_group": "I-4m2", "cell": {"a": 3.936, "c": 10.646}, "sites": [["Y", "2a", 0, 0, 0], ["Mn", "2c", 0, 0.5, 0.25], ["Fe", "2d", 0, 0.5, 0.75], ["Ge", "4e", 0, 0, 0.3786]]}}, "values": {"formation_energy_eV_per_atom": -0.521, "energy_above_hull_meV_per_atom": 9, "cohesive_energy_eV_per_atom": 4.48, "band_gap_eV": 0.0, "states_at_fermi_level_per_eV_per_atom": 0.19, "unenhanced_sommerfeld_coefficient_mJ_per_K2_per_mol_of_atoms": 0.45, "density_g_per_cm3": 6.66, "volume_Å3_per_atom": 17.2, "magnetic_order": "antiferromagnetic", "kind_of_order_is_decided_in_this_method": true, "net_moment_μB_per_formula_unit": 0.0, "dimensions_of_bonding": 3, "is_polar": false, "nearest_neighbours_Å": {"Fe–Ge": 2.46, "Mn–Ge": 2.46, "Y–Ge": 3.09}, "neighbours": {"Y": "8 Ge at 3.09 Å, 4 Mn at 3.36 Å and 4 Fe at 3.36 Å", "Mn": "4 Ge at 2.46 Å, 4 Fe at 2.82 Å and 4 Y at 3.36 Å", "Fe": "4 Ge at 2.46 Å, 4 Mn at 2.82 Å and 4 Y at 3.36 Å", "Ge": "2 Mn at 2.46 Å, 2 Fe at 2.46 Å, 1 Ge at 2.51 Å and 4 Y at 3.09 Å"}, "shortest_distances_of_other_pairs_Å": {"Y–Y": 3.99, "Mn–Mn": 3.99, "Fe–Fe": 3.99}, "lowest_mixture_of_other_formulas": [{"formula": "YFe2Ge2", "space_group": "I4/mmm", "share_of_atoms": 0.5, "formation_energy_eV_per_atom": -0.473, "structure_is_from": "the Materials Project"}, {"formula": "YMn2Ge2", "space_group": "I4/mmm", "share_of_atoms": 0.5, "formation_energy_eV_per_atom": -0.588, "structure_is_from": "the Materials Project"}], "energy_above_that_mixture_meV_per_atom": 9}, "notes_on_the_results": {"notes": ["The formation energy is relative to hcp Y (ferromagnetic in r²SCAN, unlike the real metal; the moments lower that metal by about 40 meV per Y atom), antiferromagnetic δ-Mn (lower in r²SCAN than its usual form), ferromagnetic bcc Fe and diamond Ge.", "The relaxed crystal is itself among the listed phases, one built by analogy with a form of NdMnFeGe₂.", "In its magnetic order, a distortion strains the crystal by up to 1.2% and shifts atoms by up to 0.07 Å, which is averaged out in the structure that is given.", "It has no gap, as the valence and conduction bands overlap, by at least 0.26 eV."]}, "run_times": {"relaxation_and_ground_state": ["The learned potential PET-OMat, first guess at the structure, which DFT may not use (5 atoms): 10 s on 4 vCPUs (AMD EPYC).", "r²SCAN single point, 12 runs (spin-polarised): from 7 s (5 atoms, 128 k-points) to 25 s (5 atoms, 1,176 k-points) on 4 vCPUs (AMD EPYC), summing to 3.0 min.", "r²SCAN single point, 8 runs (spin-polarised): from 14 s (10 atoms, 288 k-points, light settings) to 29 s (20 atoms, 128 k-points, light settings) on 16 vCPUs (AMD EPYC), summing to 3.0 min.", "r²SCAN relaxation (5 atoms, 512 k-points, spin-polarised, 6 steps): 18 s on 4 vCPUs (AMD EPYC).", "r²SCAN relaxation, 2 runs (spin-polarised): 13 s (5 atoms, 512 k-points, 5 steps) and 25 s (10 atoms, 240 k-points, 6 steps) on 16 vCPUs (AMD EPYC).", "r²SCAN single point with band energies, 3 runs (10 atoms, 588 k-points, spin-polarised): from 31 s (bands at 29 k-points) to 50 s (bands at 314 k-points) on 16 vCPUs (AMD EPYC), summing to 1.9 min.", "Together these used 1.7 vCPU-hours."]}}